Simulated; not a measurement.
{"formula": "ZnInGaO4", "crystal": "ordered InGaZnO4", "space_group": "R3m", "property": "how much a point defect lowers the lattice thermal conductivity", "of": {"defect": "Si on In's site", "site": "3a (0, 0, 0.2153)", "charge": 1, "unpaired_electrons": 0, "guest's_distance_from_that_site_in_r²SCAN_Å": 0.01, "masses_amu": {"Si": 28.1, "In": 114.8}, "1e20_per_cm3_as_percent_of_the_atoms": 0.12}, "series": ["Defects on In's site in ordered InGaZnO4, at a charge of +1, as scatterers of heat", "Si on In's site in ordered InGaZnO4, at each charge, as a scatterer of heat", "Si on In's site in different crystals, at a charge of +1, as a scatterer of heat"], "method": {"programs": "VASP 6.6.1 for the forces, phono3py 4.13 for three-phonon scattering and the Boltzmann equation, FourPhonon 1.3 for four-phonon scattering, and our own scripts for the sum over the three lowest branches, isotope scattering (by Tamura's formula), relaxations, force constants and T-matrix", "steps": ["The defect's spin and starting structure were taken from a separate search of ours in VASP, among several structures. By that search's energies in r²SCAN, set against HSE06's band edges, this is its stable charge for Fermi levels from 0 to 3 eV above the valence-band top, in a gap of 3.03 eV.", "It was relaxed in r²SCAN in supercells of 63 and 175 sites, and from r²SCAN's structure in HSE06 and in PBEsol in 63, each at that method's own lattice constants, in a uniform background charge. Its distances and stretching constants are given for the large supercell in r²SCAN, and for the small one in the other two.", "In each of those, force constants were calculated for the guest and its first neighbours, and for any far-moved or spin-bearing atoms and their neighbours, by moves of ±0.02 Å, with symmetry used for equivalent atoms. HSE06 and PBEsol take the change from the small supercell to the large one from r²SCAN. Further out, to about 9 Å, the change in the force constants comes from the defect's strain and the pure crystal's third-order constants.", "Each phonon's rate of scattering is the T-matrix's, which holds to all orders for one defect in an endless crystal (after Mingo and others, 2010). It's averaged over the defect's orientations, multiplied by the concentration, and added to the phonon's other rates. A rate that is given for a frequency is a weighted mean over the phonons within about 12% of it, each scaled to it as the fourth power (or within about 20% and as the square, for the pure crystal's). So near a sharp resonance it can be far from the rate at that very frequency. Mass and bonds interfere, so their separate parts don't add up to the whole. A resonance here is a frequency at which one scattering channel's phase shift rises through an odd multiple of π/2, where that channel scatters as strongly as it can. It may be sharp or very broad, and is counted only if the shift goes on by at least 0.1π before it falls back. The shifts are found with the crystal's spectrum smoothed over about 0.2% of its highest frequency, so a resonance that needs a sharper feature of that spectrum, such as a flat band's edge, isn't counted. In 200 tests on coarser grids of frequencies and wavevectors, 96% gave the same result within 3%. In the others the lowest resonance moved by up to 60%, or was found on only one grid.", "The pure crystal was relaxed in each method, at 0 K and with no thermal expansion. HSE06's was relaxed in r²SCAN with the hybrid's change in the forces and stress added, as found in a supercell of 63 atoms.", "Its harmonic force constants come from moving each atom by ±0.02 Å, in r²SCAN in a supercell of 224 atoms. HSE06's and PBEsol's are those, plus the method's own difference from r²SCAN in 63 atoms. Each supercell has one k-point, away from Γ, and a cutoff of 420 eV. The dipoles' long-range part has VASP's Born charges in PBEsol, and the electronic permittivity in r²SCAN from our DFT code. It's multiplied by 1.07 in HSE06 and 0.89 in PBEsol, as fitted to their distant force constants.", "Its third- and fourth-order constants were fitted to the forces in small, randomly shaken supercells, in r²SCAN and in PBEsol. HSE06 has no fit of its own. It takes r²SCAN's, with the third order multiplied by 0.97, the ratio of the two methods' cubic forces in one shaken supercell.", "The conductivity is the lattice's alone, with three-phonon, four-phonon and natural isotope scattering, and is a mean over directions unless one is named. Relaxation times were summed over a mesh of 4,761 wavevectors, except in the three lowest branches, which our own script summed over 6,000 distinct ones that crowd towards Γ. There the three- and four-phonon rates are interpolated, with the three-phonon ones near Γ calculated on meshes two and four times as fine. For longer waves than were calculated, both are taken to fall as the square of the frequency. What the full solution of the Boltzmann equation adds to the relaxation times' result was taken from a mesh of 729 wavevectors, and the tunnelling between branches was added."], "known_error": "This method missed our pass mark against measurements at 300 K. For 11 impurities that give few free carriers, r²SCAN's added thermal resistivity is typically off by a factor of 1.6, either way, where the mark was 1.5. The worst three are off by 2.5 to 3, and the conductivity itself typically by 22%. Of 21 pairs of their samples that differ clearly, 15 are in the right order. A twelfth impurity gave no result. No oxide is in that check. It's much worse for dopants that give free carriers. For five in Si, 3C-SiC and GaN, the measured added resistivity is typically four times r²SCAN's, and can be far more, probably because the carriers' own scattering is left out. So these values aren't those of a crystal with that many free carriers. The change in the force constants is cut off beyond the nearest atoms, in every method alike. Against r²SCAN's own forces for a frozen sound wave, on ten dopants, that put the bonds' part of the scattering off by about 10% in the middle of the acoustic band, and by a typical factor of 1.5 (2.7 at worst) at the lowest frequencies tested, either way. Against published calculations of 12 defects, r²SCAN's added resistivity is within 40% for nine. For three shallow dopants it's about two to four times smaller than theirs, which we haven't explained."}, "results": {"r²SCAN": {"mean_conductivity_at_300_K_without_free_carriers_W_per_m_K": {"pure": 24.6, "1e17 per cm³": 24.6, "1e18 per cm³": 24.6, "1e19 per cm³": 24.3, "1e20 per cm³": 21.9, "1e21 per cm³": 14.3}, "defects_per_cm3_that_lower_it_by": {"a tenth": 8.5e+19, "half": "over 1e21"}, "with_1e20_defects_per_cm3": {"fall_at_300_K_percent": 11, "added_thermal_resistivity_at_300_K_m_K_per_kW": 5.2, "conductivity_at_300_K_with_part_of_the_scattering_W_per_m_K": {"the change of mass alone": 23.0, "the change of the bonds alone": 22.8}, "other_conductivities_W_per_m_K": {"across c, at 300 K": {"pure": 27.8, "with_defects": 24.3}, "along c, at 300 K": {"pure": 18.2, "with_defects": 16.9}, "at 200 K": {"pure": 43.5, "with_defects": 36.1}, "at 400 K": {"pure": 17.2, "with_defects": 15.8}, "at 600 K": {"pure": 10.6, "with_defects": 10.0}, "with boundaries that limit free paths to 20 nm, at 300 K": {"pure": 5.76, "with_defects": 5.16}, "with boundaries that limit free paths to 100 nm, at 300 K": {"pure": 10.4, "with_defects": 8.96}, "with boundaries that limit free paths to 1000 nm, at 300 K": {"pure": 17.0, "with_defects": 14.6}}, "below_which_half_of_the_heat_is_carried_by_relaxation_times_at_300_K": {"frequency_THz": {"pure": 1.7}, "free_path_nm": {"pure": 180}}, "mean_scattering_rates_of_phonons_at_300_K_per_ns": {"0.5 THz": {"by_the_defects": 0.015, "by_their_mass_alone": 0.0089, "by_their_bonds_alone": 0.0059, "in_the_pure_crystal": 1.8}, "1 THz": {"by_the_defects": 0.26, "by_their_mass_alone": 0.13, "by_their_bonds_alone": 0.099, "in_the_pure_crystal": 8.0}, "1.5 THz": {"by_the_defects": 1.5, "by_their_mass_alone": 0.65, "by_their_bonds_alone": 0.61, "in_the_pure_crystal": 21}, "2 THz": {"by_the_defects": 3.0, "by_their_mass_alone": 1.3, "by_their_bonds_alone": 1.9, "in_the_pure_crystal": 37}, "3 THz": {"by_the_defects": 43, "by_their_mass_alone": 12, "by_their_bonds_alone": 41, "in_the_pure_crystal": 130}, "4 THz": {"by_the_defects": 75, "by_their_mass_alone": 24, "by_their_bonds_alone": 51, "in_the_pure_crystal": 170}}}, "lowest_resonance": {"frequency_THz": 2.6}, "the_guest's_neighbours": [{"to": "3 O", "distance_Å": 1.85, "stretching_constant_eV_per_Å2": 1.8}, {"to": "3 O", "distance_Å": 1.88, "stretching_constant_eV_per_Å2": 0.6}], "In's_neighbours_in_the_pure_crystal": [{"to": "6 O", "distance_Å": 2.19, "stretching_constant_eV_per_Å2": 4.3}], "principal_stiffnesses_against_moving_that_atom_alone_eV_per_Å2": {"Si": [16.5, 20.1, 20.1], "In in the pure crystal": [10.3, 19.5, 19.5]}}, "HSE06": {"mean_conductivity_at_300_K_without_free_carriers_W_per_m_K": {"pure": 25.5, "1e17 per cm³": 25.5, "1e18 per cm³": 25.4, "1e19 per cm³": 25.1, "1e20 per cm³": 22.6, "1e21 per cm³": 14.9}, "defects_per_cm3_that_lower_it_by": {"a tenth": 8.6e+19, "half": "over 1e21"}, "with_1e20_defects_per_cm3": {"fall_at_300_K_percent": 11, "added_thermal_resistivity_at_300_K_m_K_per_kW": 5.0, "conductivity_at_300_K_with_part_of_the_scattering_W_per_m_K": {"the change of mass alone": 23.9, "the change of the bonds alone": 23.6}, "other_conductivities_W_per_m_K": {"across c, at 300 K": {"pure": 28.7, "with_defects": 25.1}, "along c, at 300 K": {"pure": 19.1, "with_defects": 17.6}, "at 200 K": {"pure": 44.8, "with_defects": 37.2}, "at 400 K": {"pure": 17.8, "with_defects": 16.3}, "at 600 K": {"pure": 11.0, "with_defects": 10.4}, "with boundaries that limit free paths to 20 nm, at 300 K": {"pure": 5.88, "with_defects": 5.25}, "with boundaries that limit free paths to 100 nm, at 300 K": {"pure": 10.7, "with_defects": 9.17}, "with boundaries that limit free paths to 1000 nm, at 300 K": {"pure": 17.4, "with_defects": 14.9}}, "below_which_half_of_the_heat_is_carried_by_relaxation_times_at_300_K": {"frequency_THz": {"pure": 1.7}, "free_path_nm": {"pure": 180}}, "mean_scattering_rates_of_phonons_at_300_K_per_ns": {"0.5 THz": {"by_the_defects": 0.013, "by_their_mass_alone": 0.0084, "by_their_bonds_alone": 0.0046, "in_the_pure_crystal": 1.7}, "1 THz": {"by_the_defects": 0.22, "by_their_mass_alone": 0.13, "by_their_bonds_alone": 0.081, "in_the_pure_crystal": 8.2}, "1.5 THz": {"by_the_defects": 1.3, "by_their_mass_alone": 0.63, "by_their_bonds_alone": 0.51, "in_the_pure_crystal": 20}, "2 THz": {"by_the_defects": 2.8, "by_their_mass_alone": 1.4, "by_their_bonds_alone": 1.7, "in_the_pure_crystal": 35}, "3 THz": {"by_the_defects": 51, "by_their_mass_alone": 12, "by_their_bonds_alone": 49, "in_the_pure_crystal": 120}, "4 THz": {"by_the_defects": 84, "by_their_mass_alone": 25, "by_their_bonds_alone": 60, "in_the_pure_crystal": 170}}}, "lowest_resonance": {"frequency_THz": 2.7}, "the_guest's_neighbours": [{"to": "5 O", "distance_Å": 1.87}, {"to": "1 O", "distance_Å": 1.89}], "In's_neighbours_in_the_pure_crystal": [{"to": "6 O", "distance_Å": 2.19, "stretching_constant_eV_per_Å2": 4.1}], "principal_stiffnesses_against_moving_that_atom_alone_eV_per_Å2": {"Si": [17.1, 20.5, 20.5], "In in the pure crystal": [10.3, 19.5, 19.5]}}, "PBEsol": {"mean_conductivity_at_300_K_without_free_carriers_W_per_m_K": {"pure": 23.3, "1e17 per cm³": 23.3, "1e18 per cm³": 23.3, "1e19 per cm³": 23.0, "1e20 per cm³": 20.7, "1e21 per cm³": 13.6}, "defects_per_cm3_that_lower_it_by": {"a tenth": 8.7e+19, "half": "over 1e21"}, "with_1e20_defects_per_cm3": {"fall_at_300_K_percent": 11, "added_thermal_resistivity_at_300_K_m_K_per_kW": 5.3, "conductivity_at_300_K_with_part_of_the_scattering_W_per_m_K": {"the change of mass alone": 21.8, "the change of the bonds alone": 21.7}, "other_conductivities_W_per_m_K": {"across c, at 300 K": {"pure": 26.2, "with_defects": 23.0}, "along c, at 300 K": {"pure": 17.5, "with_defects": 16.2}, "at 200 K": {"pure": 41.0, "with_defects": 34.2}, "at 400 K": {"pure": 16.3, "with_defects": 14.9}, "at 600 K": {"pure": 10.2, "with_defects": 9.63}, "with boundaries that limit free paths to 20 nm, at 300 K": {"pure": 5.48, "with_defects": 4.91}, "with boundaries that limit free paths to 100 nm, at 300 K": {"pure": 9.81, "with_defects": 8.49}, "with boundaries that limit free paths to 1000 nm, at 300 K": {"pure": 16.0, "with_defects": 13.8}}, "below_which_half_of_the_heat_is_carried_by_relaxation_times_at_300_K": {"frequency_THz": {"pure": 1.6}, "free_path_nm": {"pure": 190}}, "mean_scattering_rates_of_phonons_at_300_K_per_ns": {"0.5 THz": {"by_their_mass_alone": 0.0097, "in_the_pure_crystal": 1.9}, "1 THz": {"by_their_mass_alone": 0.14, "in_the_pure_crystal": 8.4}, "1.5 THz": {"by_their_mass_alone": 0.7, "in_the_pure_crystal": 22}, "2 THz": {"by_their_mass_alone": 1.4, "in_the_pure_crystal": 40}, "3 THz": {"by_their_mass_alone": 11, "in_the_pure_crystal": 120}, "4 THz": {"by_their_mass_alone": 24, "in_the_pure_crystal": 190}}}, "lowest_resonance": {"frequency_THz": 2.4}, "the_guest's_neighbours": [{"to": "5 O", "distance_Å": 1.87}, {"to": "1 O", "distance_Å": 1.9}], "In's_neighbours_in_the_pure_crystal": [{"to": "6 O", "distance_Å": 2.19, "stretching_constant_eV_per_Å2": 4.1}], "principal_stiffnesses_against_moving_that_atom_alone_eV_per_Å2": {"Si": [16.0, 19.4, 19.5], "In in the pure crystal": [9.7, 18.4, 18.4]}}}, "structure": {"host": {"cell_in_Å": {"r²SCAN": {"a": 3.317, "c": 25.809}, "HSE06": {"a": 3.313, "c": 25.837}, "PBEsol": {"a": 3.317, "c": 25.791}}, "sites_in_r²SCAN": [["Zn", "3a", 0.0, 0.0, -0.0004], ["In", "3a", 0.0, 0.0, 0.2153], ["Ga", "3a", 0.0, 0.0, 0.4313], ["O", "3a", 0.0, 0.0, 0.0973], ["O", "3a", 0.0, 0.0, 0.3548], ["O", "3a", 0.0, 0.0, 0.507], ["O", "3a", 0.0, 0.0, 0.9232]], "starting_structure": "a calculated one from the Materials Project"}, "the_guest's_place_in_r²SCAN_as_fractions_of_the_cell": [0.0, 0.0, 0.215], "nearby_atoms_in_r²SCAN_in_Å_from_the_guest_with_x_along_a_and_y_in_the_plane_of_a_and_b": [["Si", 0.0, 0.0, 0.0], ["O", -1.36, 0.79, 0.98], ["O", 0.0, -1.57, 0.98], ["O", 1.36, 0.79, 0.98], ["O", -1.37, -0.79, -1.01], ["O", 0.0, 1.58, -1.01], ["O", 1.37, -0.79, -1.01], ["O", 0.0, 0.0, -3.22], ["In", 1.63, -2.81, -0.01], ["In", 1.62, 2.82, -0.01], ["In", -1.62, 2.82, -0.01], ["In", 3.25, 0.0, -0.01], ["In", -3.25, 0.0, -0.01], ["In", -1.63, -2.81, -0.01]]}, "notes": {"on all the methods": ["These values are for this defect alone, spread at random, with no clusters or precipitates. The higher concentrations may be far more than the crystal can dissolve.", "A charged defect comes with free carriers or with other defects that balance its charge, and their own scattering is left out, as is any heat that carriers conduct. For a shallow dopant, the free carriers can scatter more than the dopant does.", "The charge's pull on the ions is included only within the supercell. In 16 tests in r²SCAN, carrying it on to 11 Å by Coulomb's law typically raised the added resistivity by about 10% (from −4 to +21%), so it's probably a little low here, unless other charges screen that pull. The rates at the lowest frequencies typically rose by half, and at most nearly threefold, while some others fell. In 56 more tests it moved the lowest resonance by over 10% in about a tenth, and at most by a factor of two.", "In r²SCAN the defect has less symmetry in the small supercell than in the large one. So where HSE06 and PBEsol split neighbours or stiffnesses that are alike in r²SCAN, that's probably their small supercell's doing.", "Spin–orbit coupling is left out.", "In r²SCAN, the added resistivity at 1e20 per cm³ changes by under 0.1% without the finest mesh of wavevectors, by relaxation times.", "The real material's atoms are disordered, which scatters phonons strongly. This ordered model conducts much better, so a defect lowers its conductivity by a larger share.", "The pure crystal's own force constants and scattering rates were calculated once beforehand, in 1,491 core-hours, which the runs below leave out.", "VASP prints its BRMIX warning once in a charged cell's first, rough run, since that starts from neutral atoms' density. That one is harmless."]}, "run_times": ["r²SCAN relaxation in VASP (63 atoms): 1,077 s on 16 vCPUs (AMD EPYC).", "r²SCAN force constants in VASP, 2 runs (63 atoms): 2,230 to 2,642 s each on 16 vCPUs (AMD EPYC, Intel Xeon).", "the change in the force constants, and the supercell's stability, 4 runs: 1 to 3 s each on 4 vCPUs (AMD EPYC).", "r²SCAN relaxation in VASP, 2 runs (175 atoms): 1,248 to 2,119 s each on 32 vCPUs (AMD EPYC).", "r²SCAN force constants in VASP, 5 runs (175 atoms): 1,905 to 5,408 s each on 32 vCPUs (AMD EPYC, Intel Xeon).", "the T-matrix, and the Boltzmann equation in phono3py, 3 runs: 263 to 289 s each on 16 vCPUs (AMD EPYC).", "the scattering's phase shifts, for any resonances, 3 runs: 68 to 91 s each on 16 vCPUs (AMD EPYC).", "HSE06 relaxation in VASP (63 atoms): 581 s on 16 vCPUs (AMD EPYC).", "HSE06 force constants in VASP, 8 runs (63 atoms): 1,365 to 2,742 s each on 16 vCPUs (AMD EPYC, Intel Xeon).", "PBEsol relaxation in VASP (63 atoms): 148 s on 16 vCPUs (Intel Xeon).", "PBEsol force constants in VASP (63 atoms): 2,773 s on 16 vCPUs (AMD EPYC)."]}